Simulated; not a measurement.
{"material": "amorphous SiO₂/largely crystalline HfO₂ with an oxide layer of 50% Lu and 50% Pa", "family": "dipole layers between amorphous silica and largely crystalline hafnia", "design": {"dopant": "Lu", "codopant": "Pa", "share": 50}, "added_cations_1e14_per_cm2": {"Lu": 3.63, "Pa": 3.63}, "method": "Learned potentials made this structure. NEP89 quenched the two films, and PET-MAD relaxed them, and then, with every mass set to 25 u, melted the middle of the stack at 5000 K, held it at 3200 K for 4.5 ps, cooled it to 1400 K in 9 ps and then to 100 K, and relaxed it. r²SCAN at 500 eV (PAW, Γ point, dipole correction) then relaxed it for up to 12 steps, towards 0.12 eV/Å. Atoms tagged 0 stayed where the potentials put them, and those tagged 2 moved as one body. The undoped stacks' and crystalline oxides' values were calculated beforehand in the DFT code, with the same PAW files. A threshold shift is the vacuum step of a blank, which is the same stack with a layer of HfO₂, less this stack's.", "check_against_measurements": "This method missed its check: for six elements, differences between mean shifts were 0.32 V off, where 0.25 was allowed and predicting no change gives 0.44. That supports a large change's direction, and not its size. The other quantities are unchecked. No measured shift was compared for Lu. No measured shift was compared for Pa.", "limits": "There is no silicon channel, gate metal or fixed charge, and the layer was put at the interface by hand. The potentials have no explicit long-range electrostatics. PET-MAD's energies favour large dipoles more than r²SCAN's do, so it probably exaggerates differences between layers. The slab's free faces can set its gap. The melt's height is fixed by an assumed volume for each oxide, which the added thickness mostly repeats.", "note": "This is one small glass. Its step scatters from glass to glass by 0.6 to 1.2 V, depending on the layer, so only the mean of many is a prediction. A state's shares are as the DFT code divides it among the atoms, and another division would give other shares.", "zero_of_the_shifts": "The blank only adds HfO₂ to HfO₂, which should shift nothing, yet its vacuum step lies 0.26 ± 0.05 V from that of the stack with no layer, for an unknown cause. So the zero of these shifts is unsure by about that much, and those from the blank were mostly more negative than the measured ones.", "threshold_shift_of_all_cells_V": {"mean": 0.011, "standard_error": 0.061, "cells": 128, "mean_from_the_stack_with_no_layer": 0.276}, "r2SCAN": {"vacuum_step_hafnia_less_silica_eV": -1.563, "slab_gap_eV": 2.656, "highest_filled_state_shares": {"O": 0.95, "Si": 0.0, "Hf": 0.05, "Lu": 0.0, "Pa": 0.0}, "lowest_empty_state_shares": {"O": 0.1, "Si": 0.0, "Hf": 0.01, "Lu": 0.0, "Pa": 0.9}, "threshold_shift_V": -0.262, "largest_force_left_eV_per_angstrom": 0.073, "dopants": {"Lu": {"effective_coordination_number": 5.96, "oxygen_bond_angstrom": 2.236, "share_of_its_oxygens_on_Si": 0.36, "share_of_its_oxygens_on_Hf": 0.59}, "Pa": {"effective_coordination_number": 5.47, "oxygen_bond_angstrom": 2.195, "share_of_its_oxygens_on_Si": 0.2, "share_of_its_oxygens_on_Hf": 0.5}}, "Si_O_Si_bridges": 41, "oxygens_on_one_Si": 14, "O_O_bonds": 0}, "structure_from_the_learned_potentials": {"cell_angstrom": [10.5, 10.5, 29.0], "elements": "O Si O O O O O O Si Si O O O Si O O O Si O O Si O O O Si Si O Si Si Si Si O O O O O O Si Si O Si O Si O O O O O Si Si O O O Si O O O Si O O Si O Si O O Si Si O O O O O Hf O O O Hf O O O O O O O O O Hf O Hf O O O O O O O Hf O O O O O Hf O Hf O O O Hf O Hf Hf Hf O O O Hf O Hf Hf O O O Hf Hf O Hf O Hf O O Hf O O O Hf O Hf Hf Hf O Hf O O O O O Lu O O Pa O O O O Lu O O Lu O O Pa Pa O O O Pa Lu", "tags": "110000110001111101010001101100011000100010010101110001001001010101101000212111222211222212122122111221111212222212121111211221222122111112122111111111111111111111111111", "positions_angstrom": [[9.335, 4.689, 12.494], [0.872, 1.005, 9.162], [7.84, 9.416, 5.535], [8.157, 5.403, 7.325], [1.144, 0.239, 5.782], [3.814, 4.537, 5.522], [7.228, 8.894, 10.006], [6.809, 0.904, 9.564], [5.002, 1.686, 6.058], [2.759, 5.348, 6.485], [5.724, 2.92, 5.312], [1.987, 0.037, 9.883], [4.658, 9.868, 9.759], [3.354, 10.147, 10.676], [6.904, 4.973, 11.573], [5.989, 7.496, 11.832], [7.448, 3.324, 8.833], [8.465, 5.314, 11.28], [1.737, 1.59, 7.904], [2.821, 9.664, 14.346], [8.158, 5.497, 5.697], [0.932, 2.723, 5.584], [3.029, 6.828, 5.904], [9.1, 4.879, 9.829], [8.468, 8.434, 10.942], [9.995, 9.21, 8.588], [9.832, 8.655, 10.068], [0.034, 4.27, 13.469], [6.322, 9.556, 6.101], [4.019, 7.942, 6.519], [8.679, 4.283, 8.375], [5.192, 5.748, 9.89], [8.609, 9.27, 12.304], [1.177, 5.092, 6.384], [6.14, 9.698, 7.719], [0.122, 8.522, 5.539], [0.896, 3.134, 12.659], [4.744, 5.787, 8.381], [5.435, 4.437, 5.766], [9.903, 0.354, 8.637], [5.601, 5.965, 11.451], [5.652, 0.36, 5.441], [0.051, 3.935, 6.162], [6.746, 7.156, 17.473], [9.838, 3.474, 7.557], [5.103, 2.779, 10.14], [8.956, 8.503, 7.575], [0.958, 0.521, 12.526], [0.167, 1.832, 11.946], [6.193, 2.294, 9.003], [4.578, 7.365, 7.956], [5.369, 8.294, 5.687], [9.338, 4.465, 5.208], [1.511, 9.572, 15.285], [8.583, 6.984, 5.297], [2.973, 9.179, 6.429], [0.359, 2.021, 10.343], [1.333, 9.26, 6.386], [5.412, 1.902, 7.603], [0.999, 5.451, 14.016], [9.041, 8.372, 5.953], [3.194, 8.865, 11.633], [1.845, 1.586, 6.284], [2.329, 2.979, 15.163], [5.596, 4.886, 7.328], [4.778, 2.317, 11.694], [6.208, 9.924, 9.302], [3.397, 1.702, 5.875], [9.243, 1.586, 12.686], [3.217, 5.222, 8.068], [0.969, 8.95, 7.942], [6.674, 5.241, 5.068], [6.424, 7.758, 23.506], [4.476, 1.409, 15.163], [10.38, 6.019, 23.88], [4.027, 7.726, 18.141], [5.343, 7.738, 19.809], [4.147, 0.494, 18.102], [2.322, 9.516, 23.927], [5.127, 9.507, 23.876], [2.64, 4.26, 22.103], [10.421, 4.271, 21.916], [9.216, 9.44, 20.343], [0.919, 0.671, 15.208], [2.322, 6.01, 23.921], [7.896, 0.761, 22.115], [6.422, 0.758, 23.503], [7.568, 9.512, 23.933], [9.855, 4.5, 19.368], [10.427, 0.762, 21.919], [2.107, 2.442, 17.659], [10.372, 2.523, 23.87], [2.646, 0.76, 22.112], [3.944, 9.528, 20.272], [5.177, 7.752, 21.918], [7.899, 7.765, 22.122], [1.805, 2.337, 19.613], [6.241, 7.787, 15.079], [2.086, 5.579, 16.615], [5.17, 4.257, 21.91], [2.316, 2.514, 23.922], [5.742, 2.583, 18.698], [5.449, 0.598, 19.643], [1.581, 7.98, 19.416], [9.676, 10.244, 13.562], [10.429, 7.776, 21.927], [7.823, 4.08, 19.015], [7.893, 4.266, 22.11], [3.76, 6.009, 22.393], [7.563, 2.512, 23.921], [9.011, 6.015, 22.406], [1.173, 4.264, 23.499], [9.626, 0.454, 19.12], [5.176, 0.754, 21.915], [3.676, 2.44, 20.28], [5.125, 6.003, 23.872], [2.717, 9.507, 18.549], [6.344, 9.362, 19.389], [10.122, 7.782, 19.608], [0.179, 5.504, 16.188], [5.121, 2.51, 23.869], [6.646, 2.419, 16.185], [1.244, 0.346, 19.167], [1.178, 7.765, 23.51], [1.173, 0.764, 23.504], [0.003, 6.223, 18.187], [3.762, 9.511, 22.398], [7.568, 6.008, 23.931], [9.006, 2.516, 22.396], [3.949, 5.949, 20.286], [10.378, 9.523, 23.89], [3.757, 2.511, 22.392], [5.535, 9.973, 13.491], [10.083, 3.674, 14.941], [10.028, 3.891, 17.351], [5.528, 4.501, 19.782], [9.523, 1.363, 17.259], [6.418, 4.259, 23.498], [7.782, 2.525, 17.801], [9.015, 9.515, 22.41], [2.647, 7.763, 22.115], [0.615, 2.372, 16.261], [10.054, 2.398, 19.843], [9.404, 8.943, 17.919], [3.772, 0.944, 11.619], [7.636, 1.015, 19.091], [3.731, 3.124, 12.662], [2.404, 6.033, 18.686], [4.355, 5.786, 12.47], [4.783, 4.449, 15.442], [5.02, 6.505, 16.412], [4.473, 4.8, 18.031], [6.115, 2.072, 12.514], [1.408, 4.298, 19.525], [0.202, 8.838, 14.66], [2.728, 1.342, 13.703], [6.491, 6.153, 19.934], [9.125, 6.722, 15.713], [3.167, 4.782, 13.974], [8.577, 6.897, 11.344], [3.699, 6.879, 14.863], [8.102, 8.368, 16.262], [4.555, 8.292, 13.249], [9.238, 6.136, 20.342], [1.883, 9.177, 16.783], [8.184, 10.255, 14.966], [4.38, 2.728, 16.711], [6.514, 1.172, 14.289]]}, "structure_after_r2SCAN": {"cell_angstrom": [10.5, 10.5, 29.0], "elements": "O Si O O O O O O Si Si O O O Si O O O Si O O Si O O O Si Si O Si Si Si Si O O O O O O Si Si O Si O Si O O O O O Si Si O O O Si O O O Si O O Si O Si O O Si Si O O O O O Hf O O O Hf O O O O O O O O O Hf O Hf O O O O O O O Hf O O O O O Hf O Hf O O O Hf O Hf Hf Hf O O O Hf O Hf Hf O O O Hf Hf O Hf O Hf O O Hf O O O Hf O Hf Hf Hf O Hf O O O O O Lu O O Pa O O O O Lu O O Lu O O Pa Pa O O O Pa Lu", "tags": "110000110001111101010001101100011000100010010101110001001001010101101000212111222211222212122122111221111212222212121111211221222122111112122111111111111111111111111111", "positions_angstrom": [[9.343, 4.693, 12.47], [0.868, 1.01, 9.153], [7.84, 9.416, 5.535], [8.157, 5.403, 7.325], [1.144, 0.239, 5.782], [3.814, 4.537, 5.522], [7.272, 8.922, 9.981], [6.803, 0.922, 9.577], [5.002, 1.686, 6.058], [2.759, 5.348, 6.485], [5.724, 2.92, 5.312], [1.989, 0.048, 9.873], [4.667, 9.878, 9.718], [3.369, 10.167, 10.633], [6.922, 5.007, 11.579], [6.018, 7.546, 11.764], [7.448, 3.324, 8.833], [8.481, 5.34, 11.264], [1.737, 1.59, 7.904], [2.96, 9.703, 14.236], [8.158, 5.497, 5.697], [0.932, 2.723, 5.584], [3.029, 6.828, 5.904], [9.103, 4.902, 9.817], [8.5, 8.451, 10.928], [9.995, 9.21, 8.588], [9.87, 8.644, 10.064], [0.086, 4.3, 13.39], [6.322, 9.556, 6.101], [4.019, 7.942, 6.519], [8.679, 4.283, 8.375], [5.213, 5.746, 9.879], [8.662, 9.308, 12.274], [1.177, 5.092, 6.384], [6.14, 9.698, 7.719], [0.122, 8.522, 5.539], [0.934, 3.157, 12.586], [4.744, 5.787, 8.381], [5.435, 4.437, 5.766], [9.903, 0.354, 8.637], [5.637, 6.008, 11.416], [5.652, 0.36, 5.441], [0.051, 3.935, 6.162], [6.761, 7.181, 17.44], [9.838, 3.474, 7.557], [5.084, 2.833, 10.069], [8.956, 8.503, 7.575], [1.002, 0.551, 12.478], [0.177, 1.848, 11.919], [6.197, 2.302, 8.982], [4.578, 7.365, 7.956], [5.369, 8.294, 5.687], [9.338, 4.465, 5.208], [1.644, 9.584, 15.17], [8.583, 6.984, 5.297], [2.973, 9.179, 6.429], [0.338, 2.033, 10.318], [1.333, 9.26, 6.386], [5.412, 1.902, 7.603], [1.051, 5.494, 13.91], [9.041, 8.372, 5.953], [3.238, 8.898, 11.608], [1.845, 1.586, 6.284], [2.451, 2.999, 15.064], [5.596, 4.886, 7.328], [4.8, 2.362, 11.611], [6.226, 9.94, 9.292], [3.397, 1.702, 5.875], [9.277, 1.596, 12.714], [3.217, 5.222, 8.068], [0.969, 8.95, 7.942], [6.674, 5.241, 5.068], [6.635, 7.745, 23.316], [4.594, 1.433, 15.02], [10.591, 6.006, 23.69], [4.152, 7.694, 17.962], [5.561, 7.719, 19.578], [4.328, 0.507, 17.903], [2.533, 9.503, 23.737], [5.338, 9.494, 23.686], [2.852, 4.247, 21.913], [10.632, 4.258, 21.726], [9.401, 9.426, 20.166], [1.058, 0.673, 15.143], [2.534, 5.997, 23.731], [8.108, 0.748, 21.926], [6.634, 0.746, 23.313], [7.78, 9.499, 23.743], [10.04, 4.484, 19.246], [10.638, 0.75, 21.73], [2.283, 2.418, 17.546], [10.584, 2.51, 23.68], [2.857, 0.748, 21.922], [4.162, 9.519, 20.078], [5.388, 7.74, 21.728], [8.11, 7.752, 21.932], [1.976, 2.316, 19.504], [6.336, 7.744, 15.036], [2.254, 5.562, 16.465], [5.381, 4.244, 21.72], [2.528, 2.502, 23.732], [5.916, 2.568, 18.522], [5.638, 0.601, 19.464], [1.772, 7.988, 19.272], [9.77, 10.233, 13.529], [10.64, 7.764, 21.737], [7.991, 4.065, 18.859], [8.104, 4.254, 21.92], [3.972, 5.997, 22.203], [7.775, 2.499, 23.732], [9.222, 6.002, 22.216], [1.384, 4.251, 23.31], [9.796, 0.462, 18.983], [5.387, 0.741, 21.725], [3.868, 2.406, 20.092], [5.337, 5.99, 23.682], [2.884, 9.5, 18.407], [6.522, 9.37, 19.124], [10.315, 7.774, 19.453], [0.314, 5.536, 16.074], [5.333, 2.498, 23.679], [6.753, 2.417, 16.051], [1.417, 0.339, 19.016], [1.39, 7.752, 23.32], [1.384, 0.751, 23.314], [0.228, 6.222, 18.066], [3.973, 9.498, 22.208], [7.78, 5.995, 23.741], [9.217, 2.503, 22.206], [4.157, 5.936, 20.093], [10.59, 9.51, 23.701], [3.968, 2.498, 22.202], [5.674, 9.952, 13.426], [10.188, 3.704, 14.869], [10.204, 3.902, 17.249], [5.753, 4.496, 19.628], [9.681, 1.378, 17.14], [6.63, 4.247, 23.308], [7.944, 2.52, 17.638], [9.226, 9.503, 22.22], [2.858, 7.75, 21.925], [0.773, 2.407, 16.164], [10.216, 2.396, 19.73], [9.517, 8.911, 17.76], [3.811, 0.977, 11.56], [7.812, 1.044, 18.974], [3.772, 3.183, 12.57], [2.55, 6.021, 18.55], [4.392, 5.865, 12.435], [4.86, 4.456, 15.327], [5.092, 6.433, 16.282], [4.676, 4.767, 17.864], [6.152, 2.1, 12.398], [1.592, 4.271, 19.373], [0.364, 8.83, 14.52], [2.814, 1.38, 13.604], [6.699, 6.139, 19.837], [9.226, 6.741, 15.708], [3.209, 4.828, 13.908], [8.601, 6.92, 11.354], [3.783, 6.931, 14.768], [8.123, 8.37, 16.234], [4.603, 8.326, 13.182], [9.414, 6.137, 20.164], [2.036, 9.162, 16.652], [8.289, 10.23, 14.948], [4.502, 2.676, 16.616], [6.639, 1.177, 14.144]]}, "run_times": ["melt and quench of 2 cells with the learned potential PET-MAD, 64 runs (168 atoms): 2,762 to 5,632 s each on 4 vCPUs (AMD EPYC, Intel Xeon).", "r²SCAN relaxation, 128 runs (168 atoms): 359 to 2,607 s each on 16 vCPUs (AMD EPYC, Intel Xeon).", "HSE06 single point, 4 runs (168 atoms): 468 to 1,078 s each on 16 vCPUs (AMD EPYC, Intel Xeon)."]}